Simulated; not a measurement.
{"formula": "SmCrO4", "space_group": "I4_122", "property": "electric field gradients and quadrupole couplings", "method": {"name": "r²SCAN+U (U = 1 eV on Cr)", "program": "our DFT code", "known_error": "In our tests on 74 crystals, none a known magnet or with a U, 83 quadrupole couplings lay typically 10% from the measured ones, but small ones can be far off, and in four salts with nearly degenerate d orbitals Fe's Mössbauer splittings were mostly 1.6 to 3 times too large."}, "notes": ["The gradients are for atoms at rest. Vzz is the tensor's principal value of largest size. A coupling is the size of eQVzz/h, for the isotope's tabulated quadrupole moment Q (Stone, IAEA, INDC(NDS)-0833, 2021).", "The gradients are those of the magnetic state, whose order, uneven filling of the orbitals or slight distortion can give a site a gradient or an asymmetry that the structure's symmetry forbids. Where it makes a site's atoms differ, the largest is given. An NQR line leaves out the hyperfine field of that order, which would split it.", "Any hyperfine field from the 4f moments of Sm is left out.", "The remaining notes are on the crystal's structure and ground state.", "Sm is calculated as trivalent, with its 4f electrons held in the core, so their moment and levels are left out. Its PAW file is pslibrary's, regenerated with an added f projector that was set by agreement with VASP.", "Sm's empty 4f level may really lie below the conduction band, and narrow the gap.", "r²SCAN+U can choose the wrong magnetic order, or give one to a crystal that really has none.", "With a U, an order of the d orbitals can distort a crystal far more than it really does."], "caution": "Some of these results are doubtful; see the notes after them.", "structure": {"cell": {"a": 7.25, "c": 6.336}, "sites": [["Sm", "4a", 0, 0, 0], ["Cr", "4b", 0, 0, 0.5], ["O", "16g", 0.0052, 0.1799, 0.3291]], "relaxed_in": "r²SCAN+U (U = 1 eV on Cr)", "starting_structure": "a measured one from the Crystallography Open Database"}, "values": {"sites": {"Sm": {"Vzz_1e21_V_per_m2": null}, "Cr": {"Vzz_1e21_V_per_m2": 10.0, "asymmetry": 0.01, "isotope": "53Cr", "quadrupole_coupling_size_MHz": 36.3, "highest_NQR_line_MHz": 18.1}, "O": {"Vzz_1e21_V_per_m2": -4.38, "asymmetry": 0.93, "Vzz_axis": "at 86° to its shortest bond (to Cr)", "isotope": "17O", "quadrupole_coupling_size_MHz": 2.71, "highest_NQR_line_MHz": 0.725}}}, "ground_state": {"method": "r²SCAN+U", "program": "our DFT code", "energy_above_hull_meV_per_atom": 0, "magnetic_order_without_4f_moments": "ferromagnetic"}, "notes_on_the_results": {"notes": ["In 10²¹ V/m², Vzz comes out as −2.72 (asymmetry 0.52) at Sm. That isn't given as a value, since the 4f electrons are frozen as a round shell, which leaves out their own gradient.", "By Löwdin's projections, O's p orbital along the axis of Vzz holds 1.71 electrons, and the two across it 1.57 each on average. These counts move charge from anions to cations, so they compare only between sites with like neighbours, and to about 0.03 electron. In our tests an imbalance of under 0.2 electron followed the gradient poorly.", "Where the asymmetry is near 1, Vzz's sign and axis say little.", "The remaining notes are on the crystal's structure and ground state.", "The crystal's structure is within 0.1 Å of space group I4_1/amd.", "The crystal's relaxation began in space group I4_1/amd with 12 atoms in the primitive cell, and didn't keep that symmetry.", "The electrons with a U may settle in several states, and this is the lowest that a search found in this cell.", "In our tests on oxides of tetravalent or pentavalent Cr, so narrow a gap in r²SCAN with a U was typically a quarter of HSE06's. So it may be several times too narrow, though the only one that we could set against measurement was too wide."]}, "run_times": {"this_property": ["Our DFT code, r²SCAN+U single point with electric field gradients (12 atoms, 256 k-points, spin-polarised): 57 s on 4 vCPUs (AMD EPYC).", "Our DFT code, r²SCAN+U single point (12 atoms, 256 k-points, spin-polarised): 59 s on 4 vCPUs (AMD EPYC).", "Together these used 7.7 vCPU-minutes."]}}